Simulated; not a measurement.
{"formula": "TbOsB4", "space_group": "Pbam", "property": "optical response and colour of a metal", "method": {"name": "r²SCAN", "program": "our DFT code", "known_error": "In our tests on 21 metals, its reflectance near 633 nm missed the measured one by 4 percentage points in the median, but by 19 to 28 in copper, TiN and AuAl₂, and in an earlier test by 38 in VN."}, "notes": ["The spectrum is that of independent particles, without local fields or spin–orbit coupling. The free electrons' damping isn't calculated, but taken as 0.1 eV. The transitions between bands are smeared by 0.1 eV, and their lifetimes, which would smooth peaks and dips, are left out.", "A reflectance is a flat surface's at normal incidence, and the colour is that of its mirror reflection in daylight. They and ε are means over polarisations. The film is free-standing and has that mean ε, and the sunlight is AM1.5G. The sphere is far smaller than the wavelength, and a value for a range is a mean over photon energy. The dip is the lowest clear local minimum from 390 to 750 nm, and its place is only rough.", "The 4f electrons of Tb are held in the core, so every transition from or to them is missing.", "The lowest plasmon is taken as the first energy at which ε₁ rises through zero with an ε₂ under 2, or under 5 if that zero is sharp. The strongest peak of energy loss can lie far higher. Over 8 eV ε₁ often grazes zero, so the plasmon can be many eV wide, and another zero could have counted. Its energy hasn't been tested against measurement.", "The remaining notes are on the crystal's structure and ground state.", "Tb is calculated as trivalent, with its 4f electrons held in the core, so their moment and levels are left out. Its PAW file is pslibrary's, regenerated with an added f projector that was set by agreement with VASP.", "The ground state's values with spin–orbit coupling are our DFT code's without it, plus the changes that VASP finds in r²SCAN, since our DFT code can't add it with our PAW files that hold 4f electrons in the core."], "values": {"unscreened_plasma_energy_of_free_electrons_eV": 2.99, "least_unscreened_plasma_energy_over_polarisations_eV": 2.67, "polarisation_of_plasmon_and_onset": "along a", "lowest_plasmon_eV": 21.27, "interband_onset_eV": null, "reflectance_percent": {"450 nm": 42, "550 nm": 39, "633 nm": 39, "650 nm": 39}, "permittivity_at_633_nm": {"ε1": 9.7, "ε2": 12}, "dip_in_reflectance": {"wavelength_nm": 710, "reflectance_percent": 37}, "interband_ε2": {"0.5 eV": 34, "0.75 eV": 22, "1 eV": 18, "1.25 eV": 17, "1.5 eV": 14, "2 eV": 12, "3 eV": 13, "5 eV": 12}, "colour_CIELAB": {"L*": 69, "a*": 0, "b*": -2, "C*": 2}, "sunlight_absorbed_by_an_opaque_piece_percent": 55, "daylight_through_a_10_nm_film_percent": 34, "width_of_hyperbolic_range_eV": 0.0, "absorption_of_a_small_sphere_in_water_um2_per_um3": {"400 to 700 nm": 10, "700 to 1350 nm": 6.8}, "mean_interband_ε2_from_800_to_2500_nm": 20}, "structure": {"cell": {"a": 5.966, "b": 11.544, "c": 3.572}, "sites": [["Tb", "4g", 0.1277, 0.1502, 0], ["Os", "4g", 0.1404, 0.4068, 0], ["B", "4h", 0.0253, 0.6908, 0.5], ["B", "4h", 0.1121, 0.5464, 0.5], ["B", "4h", 0.1372, 0.9699, 0.5], ["B", "4h", 0.2122, 0.8146, 0.5]], "relaxed_in": "r²SCAN", "starting_structure": "a calculated one from the Materials Project"}, "ground_state": {"method": "r²SCAN", "program": "our DFT code", "energy_above_hull_meV_per_atom": 0, "magnetic_order_without_4f_moments": "none"}, "notes_on_the_results": {"notes": ["The free electrons' plasma energy is 2.99 eV (3.1 along a, 3.1 along b and 2.7 along c). The plasmon is given for light polarised along a, where the crystal conducts best. That polarisation's ε₁ first rises through zero at 0.74 eV, but with an ε₂ of 22 that is too damped to count as a plasmon. The lowest zero that is sharp, or has little loss, is the plasmon at 21.27 eV.", "Up to 8 eV, the mean ε₂ of the transitions between bands has a local peak of 14 at 2.8 eV. For light polarised along a, the ε₂ of the transitions between bands is already over 1 at 0.3 eV, the lowest energy that is looked at, so no onset is given. A clear window, in which it stays under 1 just above the plasmon, is looked for only where the plasmon lies under 5 eV.", "At 633 nm, depending on the polarisation, it reflects 36% along a, 36% along b and 44% along c, a contrast of 8 points.", "Between 0.5 and 5 eV, a small sphere of it in water absorbs with its most prominent peak at 1.60 eV, where its cross-section for each volume is 10 μm² per μm³ and ε is 2.8 + 9.8i for the polarisation that absorbs most. By 5 eV that cross-section has risen further, to 36. The sphere's plasmon needs ε₁ near −3.5 and a small ε₂.", "From 5.77 eV to 8 eV, the highest that is looked at, ε₁ is negative for one polarisation and positive for another, and that is the widest of several such stretches. But to count as hyperbolic it has to be larger in size than ε₂ in both, and no such range is 0.05 eV wide. Within that stretch it comes nearest at 7.92 eV, where ε is 1.8 + 7.9i along a, 2.1 + 7.6i along b and −1.7 + 7.9i along c."]}, "run_times": {"this_property": ["Our DFT code, r²SCAN single point with independent-particle optics (24 atoms, 240 k-points, 123 empty bands): 18 min on 16 vCPUs (AMD EPYC)."]}}